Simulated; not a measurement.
{"formula": "LiTcO4·3H2O", "space_group": "P6_3mc", "property": "Seebeck coefficient against doping and temperature", "of": {"carriers": "electrons"}, "method": {"name": "Boltzmann equation at a constant relaxation time, on r²SCAN's bands with spin–orbit coupling and without rVV10", "program": "The DFT code and BoltzTraP2 26.3.1", "known_error": "In our only tests with gaps over 1 eV in r²SCAN, on three oxides and TiCoSb, whose gaps reach 2.2 eV, it fell short of all 14 measured coefficients, typically by a third."}, "notes": ["BoltzTraP2 interpolated the bands from 20 k-points that symmetry leaves distinct, and misses further points near the edges by about 3 meV.", "Each mass is that of one parabolic band with as many electrons and the same conductivity or Seebeck coefficient.", "The values without an axis are for grains of all orientations side by side.", "While one sign of carrier conducts, the coefficient depends on how the relaxation time changes with energy, and not on its length. The second set of values has scattering in proportion to the density of states, which in doped crystals missed measurements by more, nearly always falling short, and sometimes had the wrong sign.", "Doping only moves the Fermi level in the static crystal's bands, which is crude at 10²¹ per cm³. Phonon drag and polarons are left out, and whether the crystal can be so doped or so heated isn't calculated.", "The remaining notes are on the crystal's structure and ground state.", "The gap in r²SCAN+rVV10 is typically 20 to 30% too narrow, by our tests."], "caution": "Some of these results are doubtful; see the notes after them.", "structure": {"cell": {"a": 7.782, "c": 5.3}, "sites": [["Li", "2a", 0, 0, 0], ["Tc", "2b", "1/3", "2/3", 0.2021], ["O", "2b", "1/3", "2/3", 0.8808], ["O", "6c", 0.1216, 0.8784, 0.7498], ["O", "6c", 0.454, 0.546, 0.3062], ["H", "12d", 0.0667, 0.3314, 0.7543]], "relaxed_in": "r²SCAN+rVV10", "starting_structure": "a calculated one from the Materials Project"}, "values": {"net_doping_per_cm3": [1e+18, 1e+19, 1e+20, 1e+21], "seebeck_coefficient_microvolt_per_K": {"300 K": [-892, -694, -495, -296], "600 K": [-905, -706, -508, -307], "900 K": [-904, -705, -506, -306]}, "seebeck_coefficient_with_scattering_by_density_of_states_microvolt_per_K": {"300 K": [-913, -715, -517, -321], "600 K": [-936, -737, -539, -339], "900 K": [-928, -730, -531, -330]}, "seebeck_coefficient_by_axis_microvolt_per_K": {"a": {"300 K": [-868, -669, -471, -271], "600 K": [-880, -682, -483, -282], "900 K": [-883, -684, -485, -284]}, "c": {"300 K": [-914, -716, -517, -317], "600 K": [-920, -722, -523, -323], "900 K": [-915, -716, -518, -317]}}, "conductivity_over_relaxation_time_1e18_per_ohm_m_s": {"300 K": [0.0011, 0.011, 0.11, 1.1], "600 K": [0.0009, 0.009, 0.09, 0.89], "900 K": [0.00073, 0.0073, 0.073, 0.72]}, "conductivity_over_relaxation_time_by_axis_1e18_per_ohm_m_s": {"a": {"300 K": [0.0008, 0.008, 0.08, 0.78], "600 K": [0.00052, 0.0052, 0.052, 0.51], "900 K": [0.00038, 0.0038, 0.038, 0.37]}, "c": {"300 K": [0.0018, 0.018, 0.18, 1.8], "600 K": [0.0017, 0.017, 0.17, 1.6], "900 K": [0.0014, 0.014, 0.14, 1.4]}}, "fermi_level_above_the_conduction_band_bottom_eV": {"300 K": [-0.22, -0.16, -0.1, -0.04], "600 K": [-0.47, -0.35, -0.23, -0.11], "900 K": [-0.73, -0.55, -0.37, -0.19]}, "conductivity_mass_in_electron_masses": {"300 K": [25, 25, 25, 25], "600 K": [31, 31, 31, 32], "900 K": [39, 39, 39, 39]}, "seebeck_mass_in_electron_masses": {"300 K": [22, 22, 22, 21], "600 K": [12, 12, 12, 12], "900 K": [8.0, 8.0, 7.9, 7.7]}, "highest_power_factor_over_relaxation_time_1e10_W_per_m_K2_s": {"300 K": 9.8, "600 K": 8.4, "900 K": 6.7}, "doping_at_that_power_factor_per_cm3": {"300 K": 1e+21, "600 K": 1e+21, "900 K": 1e+21}, "seebeck_coefficient_at_that_power_factor_microvolt_per_K": {"300 K": -296, "600 K": -307, "900 K": -306}, "gap_of_these_bands_eV": 3.93}, "ground_state": {"method": "r²SCAN+rVV10", "program": "dft", "energy_above_hull_meV_per_atom": 0, "magnetic_order": "none"}, "notes_on_the_results": {"notes": ["The electrons are so heavy that they may hop rather than move in bands, which the calculation assumes.", "The bands have a gap of 3.93 eV, against a gap of 3.93 eV without spin–orbit coupling.", "Within 0.3 eV of their bottom, the conduction bands have minima at A (one valley, shared by 4 bands). Valleys with a barrier of under 15 meV between them count as one.", "The highest power factor is sought among the dopings of 10¹⁷ to 10²¹ per cm³ that give the coefficient the carriers' own sign, and leave the Fermi level within 0.5 eV of the gap. At 300, 600 and 900 K it is still rising at one of those limits."]}, "run_times": {"this_property": ["r²SCAN single point, 2 runs (30 atoms): 9 s (45 k-points) and 19 s (175 k-points) on 4 vCPUs (AMD EPYC).", "r²SCAN single point with band energies, 2 runs (30 atoms, 45 k-points): 9 s (bands at 44 k-points) and 9 s (bands at 23 k-points) on 16 vCPUs (AMD EPYC).", "r²SCAN+SOC single point with band energies, 2 runs (30 atoms, 45 k-points): 17 s (bands at 20 k-points) and 30 s (bands at 40 k-points) on 16 vCPUs (AMD EPYC).", "BoltzTraP2, band interpolation and Boltzmann transport (30 atoms, 40 bands, 20 irreducible k-points): 8 s on 4 vCPUs (Intel Xeon).", "BoltzTraP2, band interpolation and search for valleys (30 atoms, 40 bands, 20 irreducible k-points): 2 s on 4 vCPUs (Intel Xeon).", "Together these used 20 vCPU-minutes."]}}